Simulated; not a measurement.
{"property": "binding energies and charge levels of a defect pair", "host": "bixbyite Y₂O₃", "formula": "Y2O3", "space_group": "Ia-3", "defect": "Zr on a site of Y next to an interstitial H", "symbol": "Zr_Y–H_i", "method": "The defects' values and the gaps are calculated by DFT, and not measured. The main ones are the hybrid HSE06's, with PBE0's and r²SCAN's beside them where those were obtained. The program is the DFT code, a plane-wave PAW code, at 420 eV, with one mean-value k-point in each supercell. In every functional the cell is held at r²SCAN's lattice, and the host's sites and the distances between them are r²SCAN's. At each charge r²SCAN relaxed many starts in the small cell (sites, bonds made or broken, spins and random moves), and the best of those in the main cell. HSE06 then relaxed the best few at the charges that might be stable, with further starts where a carrier might settle on one atom. PBE0, whose gap is wider, relaxed HSE06's lowest states again. Charged cells have Kumagai and Oba's correction (Phys. Rev. B 89, 195205), by our own code, with the static permittivity. Band edges are the perfect crystal's in the same functional, a hybrid's from a coarse mesh plus r²SCAN's change to a fine one, and they aren't shifted to the measured gap. As a check of the size, r²SCAN's lowest structures were relaxed again in the large cell. There is no spin–orbit coupling, dispersion term or vibrational energy. Each run's spin is collinear and fixed. Open shells with no net spin were tried only on dangling bonds in a covalent crystal, or where some moments had turned over by themselves. Holes on separate anions were mostly tried only with parallel spins, so their net spin is undecided.", "known_error": "Against 60 measured levels of pairs, most of them in Si and none a deep one in an oxide, this method's HSE06 missed by 0.09 eV on average and by at most 0.42, so close levels or spins may be in the wrong order, and 14 of the 60 came out metastable or at or beyond a band's edge. Against 18 measured binding energies HSE06 missed by 0.21 eV on average and by at most 0.74, nearly always binding too strongly. Other functionals' values weren't checked against measurements. Levels in wide-gap oxides and nitrides are probably less sure, since they move with the share of exact exchange. The large cell moved about 95% of r²SCAN's levels and bindings by 0.09 eV or less, though it tends to move a layered host's further. Searching 61 defects again, with three times the random moves, found a lower state in HSE06 for 5 of them, by 0.2 to 0.5 eV, and at 7 of 183 stable charges.", "definitions": "The two parts are nearest neighbours of their kinds of site, and an interstitial lies beside its partner or on an atom beside it. A binding energy is the separate parts' energy less the pair's, so it's positive where they attract. At a fixed charge the parts share it in the cheapest way that their counted states allow, which may leave a hole (h⁺) or an electron (e⁻) to the crystal. At a given Fermi level each has its own stable charge, and electrons come and go at that level. A neutral defect is the lowest of its neutral state and its charged ones with their carriers given to the crystal, at the band's edge or self-trapped. Each charge has the lowest sites, shape and spin that were found for it, so a level may join states on unlike sites. Levels are thermodynamic. Stable charges, structures and unlabelled values are HSE06's. A level at or just beyond an edge is of a localised state, and may lie inside the real gap, above all where HSE06's is too narrow. Another functional's values are for the same charges, from its own valence band, and may lie outside its own gap. They're left out where no such state was obtained in it, or its lowest isn't counted. A state isn't counted if a carrier has over 30% of its weight spread on the far half of the atoms, so shallow, hydrogen-like levels are missing, and such a donor or acceptor shows as charged across the gap. Nor is one in which the host breaks down at an extreme charge, by joining its anions with more holes than the parts bring or by further atoms leaving their sites, though most that have a milder charge's shape do count, as do most pairs with v_O at +2. Such states weren't searched in full. A state's energy is its cell's less the perfect cell's, with its electrons exchanged at the valence band's top and no reservoir for its atoms. Its nearest atoms are in Å from its middle. An atom's moment is the spin in its share of the cell, which can be a neighbour's dangling bond's. A small v is a vacancy.", "notes_with_values_in_HSE06_unless_they_name_another_method": ["Some of these results are doubtful; see the notes after them."], "band_gap_eV": {"HSE06": 5.66, "PBE0": 6.38, "r2SCAN": 4.68}, "binding_energies": {"at_fixed_charge": [{"reaction": "Zr_Y(+1) + H_i(+1) → Zr_Y–H_i(+2)", "binding_eV": {"HSE06": -0.26, "PBE0": -0.26, "r2SCAN": -0.26, "r2SCAN_in_the_large_cell": -0.26}}, {"reaction": "Zr_Y(+1) + H_i(-1) → Zr_Y–H_i(0)", "binding_eV": {"HSE06": 0.29, "PBE0": 0.3, "r2SCAN": 0.29, "r2SCAN_in_the_large_cell": 0.28}}, {"reaction": "Zr_Y(0) + H_i(-1) → Zr_Y–H_i(-1)", "binding_eV": {"HSE06": 0.14, "PBE0": 0.14, "r2SCAN": 0.14, "r2SCAN_in_the_large_cell": 0.13}}, {"reaction": "Zr_Y(-1) + H_i(-1) → Zr_Y–H_i(-2)", "binding_eV": {"HSE06": -0.05, "PBE0": -0.05, "r2SCAN": -0.05, "r2SCAN_in_the_large_cell": -0.05}}], "by_fermi_level_in_HSE06": [{"fermi_level": "the host's own trapped hole's", "reaction": "Zr_Y(+1) + H_i(+1) → Zr_Y–H_i(+2)", "binding_eV": {"HSE06": -0.26}}, {"fermi_level": "mid-gap", "reaction": "Zr_Y(+1) + H_i(+1) → Zr_Y–H_i(+2)", "binding_eV": {"HSE06": -0.26}}, {"fermi_level": "the conduction band's bottom", "reaction": "Zr_Y(-1) + H_i(-1) → Zr_Y–H_i(-2)", "binding_eV": {"HSE06": -0.05}}], "between_neutral_defects_in_HSE06": {"binding_eV": {"HSE06": 3.62}, "with_their_carriers_in_the_crystal": []}}, "stable_charges_in_HSE06": [2, 0, -1, -2], "charge_transition_levels": [{"transition": "(+2/0)", "above_valence_band_eV": {"HSE06": 3.21, "PBE0": 3.59, "r2SCAN": 2.39, "r2SCAN_in_the_large_cell": 2.39}, "below_conduction_band_in_HSE06_eV": 2.45}, {"transition": "(0/-1)", "above_valence_band_eV": {"HSE06": 5.28, "PBE0": 5.67, "r2SCAN": 4.47, "r2SCAN_in_the_large_cell": 4.46}, "below_conduction_band_in_HSE06_eV": 0.38}, {"transition": "(-1/-2)", "above_valence_band_eV": {"HSE06": 5.51, "PBE0": 5.9, "r2SCAN": 4.8, "r2SCAN_in_the_large_cell": 4.77}, "below_conduction_band_in_HSE06_eV": 0.15}], "levels_of_metastable_charges_between": [{"transition": "(+2/+1)", "above_valence_band_eV": {"HSE06": 4.94, "r2SCAN": 3.87}, "below_conduction_band_in_HSE06_eV": 0.72}, {"transition": "(+1/0)", "above_valence_band_eV": {"HSE06": 1.48, "r2SCAN": 0.9}, "below_conduction_band_in_HSE06_eV": 4.18}], "parts_alone": {"Zr_Y": {"stable_charges_in_HSE06": [1, 0, -1], "charge_transition_levels": [{"transition": "(+1/0)", "above_valence_band_eV": {"HSE06": 5.12, "PBE0": 5.52, "r2SCAN": 4.32, "r2SCAN_in_the_large_cell": 4.31}, "below_conduction_band_in_HSE06_eV": 0.54}, {"transition": "(0/-1)", "above_valence_band_eV": {"HSE06": 5.32, "PBE0": 5.71, "r2SCAN": 4.61, "r2SCAN_in_the_large_cell": 4.58}, "below_conduction_band_in_HSE06_eV": 0.34}]}, "H_i": {"stable_charges_in_HSE06": [1, -1], "charge_transition_levels": [{"transition": "(+1/-1)", "above_valence_band_eV": {"HSE06": 3.49, "PBE0": 3.87, "r2SCAN": 2.67, "r2SCAN_in_the_large_cell": 2.66}, "below_conduction_band_in_HSE06_eV": 2.17}], "levels_of_metastable_charges_between": [{"transition": "(+1/0)", "above_valence_band_eV": {"HSE06": 5.18, "r2SCAN": 4.14}, "below_conduction_band_in_HSE06_eV": 0.47}, {"transition": "(0/-1)", "above_valence_band_eV": {"HSE06": 1.79, "r2SCAN": 1.19}, "below_conduction_band_in_HSE06_eV": 3.86}]}}, "states": [{"method": "HSE06", "charge": 2, "stable_for_fermi_levels_eV": [0.0, 3.21], "net_spin_μB": 0, "structure": "One H lies between the sites, with 1 O at 0.98 Å. One Zr lies on a 6-fold site of Y, with 6 O at 2.09 to 2.20 Å. Those two atoms are 3.08 Å apart.", "energy_eV": {"HSE06": -356.693}, "of_which_Kumagai_Oba_correction_eV": 0.473, "nearest_atoms": ["H -1.44 0.33 0.44", "Zr 1.44 -0.33 -0.44", "O -2.08 0.97 0.82", "O -0.14 -0.96 0.88", "O 2.93 -1.02 -1.73", "O 2.51 1.21 0.52", "O 0.33 1.23 -1.38", "O 2.60 -1.52 0.96", "O 0.23 -1.52 -1.82", "Y -1.17 0.00 2.74", "Y -1.20 2.77 -0.50", "Y -3.96 0.34 -0.52", "O -2.68 -1.24 -1.47", "O -2.58 1.64 -1.92", "Y -1.23 -2.64 -0.44"], "next_state_found": {"method": "HSE06", "higher_by_eV": {"HSE06": 0.05}, "net_spin_μB": 0, "structure": "One H lies between the sites, with 1 O at 0.98 Å. One Zr lies on a 6-fold site of Y, with 6 O at 2.06 to 2.29 Å and 1 H at 2.31 Å. Those two atoms are 2.31 Å apart."}}, {"method": "HSE06", "charge": 1, "stable_for_fermi_levels_eV": null, "net_spin_μB": 1, "structure": "One H lies between the sites, with 6 O at 2.37 to 2.58 Å and 4 Y at 2.40 to 2.50 Å. One Zr lies on a 6-fold site of Y, with 6 O at 2.12 to 2.14 Å. Those two atoms are 4.42 Å apart. Its largest moments, in μB, are 0.62 on H.", "energy_eV": {"HSE06": -351.75}, "of_which_Kumagai_Oba_correction_eV": 0.122}, {"method": "HSE06", "charge": 0, "stable_for_fermi_levels_eV": [3.21, 5.28], "net_spin_μB": 0, "structure": "One H lies between the sites, with 4 Y at 2.28 to 2.36 Å and 6 O at 2.54 to 2.64 Å. One Zr lies on a 6-fold site of Y, with 6 O at 2.07 to 2.15 Å. Those two atoms are 4.34 Å apart.", "energy_eV": {"HSE06": -350.27}, "of_which_Kumagai_Oba_correction_eV": 0, "nearest_atoms": ["H -0.73 1.91 -0.73", "Zr 0.73 -1.91 0.73", "O -0.15 -0.60 -0.61", "O -0.58 -0.97 2.11", "O 2.13 -0.59 1.66", "O -0.67 -3.25 -0.19", "O 2.06 -2.84 -0.67", "O 1.67 -3.31 2.06", "Y -1.86 0.47 0.63", "Y 0.66 0.84 -2.22", "Y -2.21 3.32 -1.85", "Y 0.62 3.30 0.62", "O -3.22 2.01 -0.26", "O -0.66 2.42 -3.22", "O 1.87 1.91 -0.67", "O -0.80 1.98 1.88", "O -0.67 4.54 -0.78"], "next_state_found": {"method": "HSE06", "higher_by_eV": {"HSE06": 0.13}, "net_spin_μB": 0, "structure": "One H lies between the sites, with 1 Zr at 2.19 Å, 3 Y at 2.33 to 2.38 Å and 6 O at 2.40 to 2.65 Å. One Zr lies on a 6-fold site of Y, with 6 O at 2.11 to 2.26 Å and 1 H at 2.19 Å. Those two atoms are 2.19 Å apart."}}, {"method": "HSE06", "charge": -1, "stable_for_fermi_levels_eV": [5.28, 5.51], "net_spin_μB": 1, "structure": "One H lies between the sites, with 4 Y at 2.28 to 2.35 Å and 6 O at 2.53 to 2.63 Å. One Zr lies on a 6-fold site of Y, with 6 O at 2.15 to 2.26 Å. Those two atoms are 4.43 Å apart. Its largest moments, in μB, are 0.42 on Zr.", "energy_eV": {"HSE06": -344.991}, "of_which_Kumagai_Oba_correction_eV": 0.084, "nearest_atoms": ["H -1.96 0.78 0.67", "Zr 1.96 -0.78 -0.67", "O 0.79 -2.10 0.56", "O 0.57 0.64 0.16", "O 3.30 -2.03 -1.84", "O 3.24 0.38 0.66", "O 2.86 0.72 -2.10", "O 0.54 -1.68 -2.18", "Y -0.52 -0.58 1.79", "Y -0.86 2.24 -0.70", "Y -3.37 1.91 2.16", "Y -3.35 -0.57 -0.67", "O -2.46 3.26 0.61", "O -2.06 0.32 3.16", "O -1.95 0.72 -1.92", "O -2.06 -1.82 0.74", "O -4.59 0.83 0.62"], "next_state_found": {"method": "HSE06", "higher_by_eV": {"HSE06": 0.08}, "net_spin_μB": 1, "structure": "One Zr lies on a 6-fold site of Y, with 6 O at 2.12 to 2.30 Å. One H lies between the sites, with 4 Y at 2.28 to 2.34 Å and 6 O at 2.54 to 2.62 Å. Those two atoms are 4.20 Å apart. Its largest moments, in μB, are 0.28 on Zr."}}, {"method": "HSE06", "charge": -2, "stable_for_fermi_levels_eV": [5.51, 5.66], "net_spin_μB": 0, "structure": "One Zr lies 0.40 Å from a 6-fold site of Y, with 6 O at 2.11 to 2.81 Å. One H lies between the sites, with 4 Y at 2.28 to 2.34 Å and 6 O at 2.54 to 2.63 Å. Those two atoms are 4.33 Å apart.", "energy_eV": {"HSE06": -339.482}, "of_which_Kumagai_Oba_correction_eV": 0.387, "nearest_atoms": ["Zr -2.05 -0.48 0.50", "H 2.05 0.48 -0.50", "O -0.68 0.33 1.89", "O -2.65 -1.96 1.89", "O -3.18 0.96 -0.59", "O -3.19 -1.85 -0.82", "O -0.53 0.48 -0.85", "Y 0.60 1.83 0.62", "Y 0.92 -1.02 -1.81", "Y 3.45 -0.65 0.99", "Y 3.42 1.82 -1.85", "O 2.14 0.94 1.99", "O 2.57 -2.01 -0.55", "O 1.99 0.54 -3.08", "O 2.14 3.08 -0.43", "O 4.68 0.43 -0.55", "O -0.29 -2.43 -0.50"], "next_state_found": {"method": "HSE06", "higher_by_eV": {"HSE06": 0.1}, "net_spin_μB": 0, "structure": "One Zr lies 0.30 Å from a 6-fold site of Y, with 6 O at 2.13 to 2.36 Å. One H lies between the sites, with 4 Y at 2.28 to 2.35 Å and 6 O at 2.53 to 2.62 Å. Those two atoms are 4.49 Å apart."}}, {"method": "HSE06", "charge": -3, "stable_for_fermi_levels_eV": null, "net_spin_μB": 1, "structure": "One Zr lies 0.30 Å from a 6-fold site of Y, with 6 O at 2.12 to 2.49 Å. One H lies between the sites, with 4 Y at 2.26 to 2.36 Å and 6 O at 2.55 to 2.60 Å. Those two atoms are 4.04 Å apart. No atom near it has a moment of 0.1 μB.", "energy_eV": {"HSE06": -333.403}, "of_which_Kumagai_Oba_correction_eV": 0.864}, {"method": "HSE06", "charge": -4, "stable_for_fermi_levels_eV": null, "net_spin_μB": 0, "structure": "One Zr lies on a 6-fold site of Y, with 6 O at 2.14 to 2.37 Å. One H lies between the sites, with 4 Y at 2.27 to 2.36 Å and 6 O at 2.53 to 2.63 Å. Those two atoms are 4.48 Å apart.", "energy_eV": {"HSE06": -327.571}, "of_which_Kumagai_Oba_correction_eV": 1.455}], "search": {"charges_tried": [-4, -3, -2, -1, 0, 1, 2], "r2SCAN_relaxations_in_the_small_cell": 432, "r2SCAN_relaxations_in_the_main_cell": 43, "HSE06_relaxations": 22}, "host_crystal": {"lattice": "relaxed in r²SCAN", "primitive_cell_Å": ["5.3046 5.3046 5.3046", "5.3046 -5.3046 -5.3046", "-5.3046 5.3046 -5.3046"], "atoms_Å": ["Y 0.0000 0.0000 0.0000", "Y 0.0000 5.3046 0.0000", "Y 0.0000 0.0000 -5.3046", "Y 5.3046 0.0000 0.0000", "Y -2.3069 5.3046 -2.6523", "Y 7.6115 0.0000 -2.6523", "Y 2.3069 0.0000 -2.6523", "Y 2.9977 5.3046 -2.6523", "Y 2.6523 2.9977 0.0000", "Y 2.6523 2.3069 -5.3046", "Y 7.9569 2.3069 0.0000", "Y -2.6523 2.9977 -5.3046", "Y 0.0000 2.6523 -7.6115", "Y 5.3046 2.6523 2.3069", "Y 5.3046 2.6523 -2.9977", "Y 0.0000 2.6523 -2.3069", "O 1.0434 1.4936 -3.9266", "O 4.2612 3.8110 -1.3780", "O -1.0434 3.8110 -3.9266", "O 6.3480 1.4936 -1.3780", "O 1.0434 9.1156 -1.3780", "O 4.2612 -3.8110 -3.9266", "O -1.0434 6.7981 -1.3780", "O 6.3480 -1.4936 -3.9266", "O 1.3780 6.3480 -3.8110", "O 3.9266 -1.0434 -1.4936", "O 1.3780 4.2612 -1.4936", "O 3.9266 1.0434 -3.8110", "O 3.9266 6.3480 3.8110", "O 1.3780 -1.0434 -9.1156", "O 3.9266 4.2612 1.4936", "O 1.3780 1.0434 -6.7981", "O 1.4936 6.6826 1.0434", "O 3.8110 -1.3780 -6.3480", "O 3.8110 6.6826 -1.0434", "O 1.4936 -1.3780 -4.2612", "O 3.8110 3.9266 -4.2612", "O 1.4936 1.3780 -1.0434", "O 1.4936 3.9266 -6.3480", "O 3.8110 1.3780 1.0434"], "static_permittivity_in_r2SCAN_xx_yy_zz": [12.8, 12.8, 12.8], "supercells": {"small": {"atoms": 80, "nearest_image_Å": 10.6}, "main": {"atoms": 160, "nearest_image_Å": 15, "matrix": [[-1, 1, 0], [0, -1, 1], [1, 2, 1]], "k_point": [-0.02, -0.23, -0.25]}, "large": {"atoms": 320, "nearest_image_Å": 18.4}}}, "notes_on_the_results": {"notes_with_values_in_HSE06_unless_they_name_another_method": ["As the cell gives it, Zr_Y would also take the charge -2 within 0.3 eV of the conduction band. That isn't counted, as those electrons may be the host's own, and so may those of any level as near to that band.", "In HSE06 the host traps a hole by itself, 0.13 eV from the band's edge, so a further one that a defect holds no more than 0.05 eV deeper isn't counted."]}, "run_times": ["search of many r²SCAN relaxations, four at a time, in the small cell, 11 runs (80 to 81 atoms): 1,089 to 2,622 s each on 16 vCPUs (AMD EPYC, Intel Xeon).", "r²SCAN relaxation, in the main cell, 44 runs: 56 to 295 s each on 8 vCPUs (AMD EPYC).", "HSE06 band edges, in the primitive cell (40 atoms): 18 s on 32 vCPUs (AMD EPYC).", "r²SCAN band edges, in the primitive cell, 2 runs (40 atoms): 7 to 10 s each on 32 vCPUs (AMD EPYC).", "HSE06 relaxation, in the main cell, 23 runs: 6 to 38 s each on one H100.", "r²SCAN relaxation, in the large cell, 5 runs: 5 to 12 s each on one H100.", "PBE0 relaxation, in the main cell, 5 runs: 6 to 10 s each on one H100.", "PBE0 band edges, in the primitive cell (40 atoms): 13 s on 32 vCPUs (AMD EPYC)."]}